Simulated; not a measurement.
{"formula": "CaCuAgSi2", "space_group": "I-4m2", "property": "optical response and colour of a metal", "method": {"name": "r²SCAN", "program": "dft", "known_error": "In our tests on 21 metals, its reflectance near 633 nm missed the measured one by 4 percentage points in the median, but by 19 to 28 in copper, TiN and AuAl₂, and in an earlier test by 38 in VN."}, "notes": ["The spectrum is that of independent particles, without local fields or spin–orbit coupling. The free electrons' damping isn't calculated, but taken as 0.1 eV. The transitions between bands are smeared by 0.1 eV, and their lifetimes, which would smooth peaks and dips, are left out.", "A reflectance is a flat surface's at normal incidence, and the colour is that of its mirror reflection in daylight. They and ε are means over polarisations. The film is free-standing and has that mean ε, and the sunlight is AM1.5G. The sphere is far smaller than the wavelength, and a value for a range is a mean over photon energy. The dip is the lowest clear local minimum from 390 to 750 nm, and its place is only rough.", "r²SCAN puts the filled d bands of Cu and Ag too high, so any transitions from them begin too low, in a true metal by some tenths of an eV.", "The lowest plasmon is taken as the first energy at which ε₁ rises through zero with an ε₂ under 2, or under 5 if that zero is sharp. The strongest peak of energy loss can lie far higher. Over 8 eV ε₁ often grazes zero, so the plasmon can be many eV wide, and another zero could have counted. Its energy hasn't been tested against measurement."], "structure": {"cell": {"a": 4.147, "c": 10.228}, "sites": [["Ca", "2a", 0, 0, 0], ["Cu", "2c", 0, 0.5, 0.25], ["Ag", "2d", 0, 0.5, 0.75], ["Si", "4e", 0, 0, 0.3869]], "relaxed_in": "r²SCAN", "starting_structure": "a calculated one from the Open Quantum Materials Database"}, "values": {"unscreened_plasma_energy_of_free_electrons_eV": 5.58, "least_unscreened_plasma_energy_over_polarisations_eV": 5.28, "polarisation_of_plasmon_and_onset": "along c", "lowest_plasmon_eV": 14.06, "interband_onset_eV": null, "reflectance_percent": {"450 nm": 40, "550 nm": 35, "633 nm": 36, "650 nm": 37}, "permittivity_at_633_nm": {"ε1": 1.2, "ε2": 7.3}, "dip_in_reflectance": {"wavelength_nm": 550, "reflectance_percent": 35}, "interband_ε2": {"0.5 eV": 18, "0.75 eV": 21, "1 eV": 20, "1.25 eV": 11, "1.5 eV": 10, "2 eV": 7.4, "3 eV": 11, "5 eV": 6.5}, "colour_CIELAB": {"L*": 66, "a*": 2, "b*": -5, "C*": 6}, "sunlight_absorbed_by_an_opaque_piece_percent": 45, "daylight_through_a_10_nm_film_percent": 44, "width_of_hyperbolic_range_eV": 0.0, "absorption_of_a_small_sphere_in_water_um2_per_um3": {"400 to 700 nm": 18, "700 to 1350 nm": 10}, "mean_interband_ε2_from_800_to_2500_nm": 16}, "ground_state": {"method": "r²SCAN", "program": "dft", "energy_above_hull_meV_per_atom": 41, "magnetic_order": "none"}, "notes_on_the_results": {"notes": ["The free electrons' plasma energy is 5.58 eV (5.3 across c and 6.1 along c). The plasmon is given for light polarised along c, where the crystal conducts best. That polarisation's ε₁ first rises through zero at 2.07 eV, but with an ε₂ of 9.0 that is too damped to count as a plasmon. The lowest zero that is sharp, or has little loss, is the plasmon at 14.06 eV.", "Up to 8 eV, the mean ε₂ of the transitions between bands has local peaks of 22 at 0.8 eV and 13 at 4.0 eV. For light polarised along c, the ε₂ of the transitions between bands is already over 1 at 0.3 eV, the lowest energy that is looked at, so no onset is given. A clear window, in which it stays under 1 just above the plasmon, is looked for only where the plasmon lies under 5 eV.", "At 633 nm, by axis, ε is 3.2 + 6.9i across c and −2.8 + 8.1i along c. Depending on the polarisation, it reflects 30% across c and 48% along c, a contrast of 18 points.", "Between 0.5 and 5 eV, a small sphere of it in water absorbs with its most prominent peak at 1.82 eV, where its cross-section for each volume is 21 μm² per μm³ and ε is 0.22 + 6.6i for the polarisation that absorbs most. By 5 eV that cross-section has risen further, to 82. The sphere's plasmon needs ε₁ near −3.5 and a small ε₂.", "From 2.39 eV to 3.16 eV, ε₁ is negative for one polarisation and positive for another, and that is the widest of several such stretches. But to count as hyperbolic it has to be larger in size than ε₂ in both, and no such range is 0.05 eV wide. Within that stretch it comes nearest at 2.76 eV, where ε is 6.1 + 11i across c and −1.2 + 11i along c."]}, "run_times": {"this_property": ["r²SCAN single point with independent-particle optics (5 atoms, 864 k-points, 61 bands, k·p interpolation between the k-points): 49 s on 4 vCPUs (AMD EPYC)."]}}